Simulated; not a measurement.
{"material": "amorphous Ta₆₉Zr₃₁ oxide", "nominal_atomic_percent": {"O": 70.1, "Ta": 20.63, "Zr": 9.27}, "how_its_cells_were_made": "The learned potential PET-MAD-S 1.6 cooled 6 melts of about 97 atoms (starting temperature 4100 to 4500 K) at 91 to 99 K/ps, with its pressure corrected to DFT's, to 45% of their starting temperature, and then to 300 K in a few ps. VASP, in r²SCAN+rVV10 without spin, then relaxed each glass's atoms and volume at 0 K. Springs kept the hot anions from pairing. So fast a quench leaves more disorder than a real glass has, and the composition may really crystallise or unmix.", "cell": "Number 2 of 6. One cell's values scatter about the glass's.", "atoms_in_the_cell": {"O": 68, "Ta": 20, "Zr": 9}, "structure": {"method": "A learned potential's quench, last relaxed in r²SCAN+rVV10 by our DFT code.", "cubic_cell_side_angstrom": 10.757, "positions_angstrom": {"O": [[7.16, 3.57, 10.33], [6.14, 5.23, 8.18], [6.49, 0.33, 1.56], [9.89, 1.06, 8.72], [5.56, 6.07, 0.01], [0.94, 3.37, 7.76], [0.49, 7.52, 3.06], [4.4, 3.66, 3.59], [2.47, 4.21, 5.63], [10.57, 9.95, 4.63], [8.88, 5.89, 7.83], [9.16, 3.39, 7.68], [8.98, 6.0, 3.22], [8.3, 5.6, 0.8], [6.83, 0.77, 8.9], [3.7, 2.73, 7.11], [6.84, 3.11, 2.15], [2.17, 3.88, 0.9], [7.16, 9.25, 4.74], [5.51, 7.34, 4.44], [1.49, 8.23, 5.56], [9.71, 8.15, 6.45], [5.66, 4.66, 5.43], [3.79, 6.19, 2.41], [0.27, 4.62, 2.26], [8.7, 1.21, 0.24], [4.53, 1.82, 9.32], [8.04, 3.87, 4.87], [6.41, 5.41, 2.98], [5.04, 8.24, 7.64], [6.66, 8.14, 2.15], [2.67, 1.34, 4.44], [3.91, 9.6, 1.92], [5.28, 10.64, 7.26], [2.33, 8.39, 7.88], [9.13, 8.29, 4.01], [1.31, 5.86, 8.22], [5.37, 2.05, 5.42], [8.97, 10.63, 2.74], [7.33, 1.56, 3.95], [6.97, 7.62, 8.93], [6.82, 2.85, 7.52], [9.05, 0.77, 6.15], [3.5, 7.02, 9.85], [1.11, 0.67, 6.6], [7.89, 9.42, 7.35], [3.8, 1.23, 1.23], [7.67, 6.47, 5.52], [9.63, 8.3, 1.28], [10.64, 9.1, 9.07], [9.52, 2.68, 2.35], [1.72, 1.66, 10.6], [10.21, 3.57, 10.34], [10.64, 2.8, 5.18], [0.0, 5.55, 5.28], [10.18, 6.68, 9.84], [1.21, 1.61, 2.24], [2.2, 9.51, 10.65], [1.45, 6.54, 0.56], [0.12, 10.46, 0.93], [4.67, 3.88, 0.79], [8.22, 9.51, 9.85], [3.61, 9.56, 5.55], [5.44, 9.33, 10.21], [3.22, 4.18, 9.35], [3.19, 6.56, 5.1], [3.83, 6.05, 7.46], [1.58, 9.92, 2.89]], "Ta": [[3.52, 2.6, 10.71], [6.66, 4.78, 0.96], [5.63, 9.47, 1.33], [10.74, 7.34, 4.92], [2.27, 0.04, 1.25], [2.58, 4.52, 7.61], [10.43, 9.39, 2.62], [6.4, 3.24, 4.08], [10.49, 1.91, 6.78], [7.4, 7.24, 3.84], [8.72, 9.71, 5.57], [0.51, 2.94, 1.18], [3.4, 7.95, 6.45], [9.78, 10.5, 10.08], [8.02, 1.38, 2.18], [4.55, 5.81, 4.08], [5.34, 1.72, 7.6], [5.23, 6.66, 8.87], [3.56, 2.77, 5.1], [6.38, 9.64, 8.53]], "Zr": [[9.88, 4.23, 3.91], [10.39, 4.79, 8.73], [1.55, 7.83, 9.66], [3.32, 5.62, 0.6], [10.18, 6.39, 1.31], [8.99, 7.83, 8.48], [8.14, 2.32, 9.22], [1.83, 10.34, 5.02], [7.47, 4.82, 6.74]]}}, "density": {"method": "The volume that VASP's r²SCAN+rVV10 gave after the learned potential's quench.", "known_error": "It was 4% from the measured density (root mean square) in 45 oxide glasses and dense films.", "g_per_cm3": 7.37}, "thermal_conductivity": {"method": "Calculated by the harmonic theory of Allen and Feldman, in r²SCAN+rVV10 without spin, by our plane-wave PAW DFT code. That relaxed the cell's atoms again at its volume, to 0.003 eV/Å, and found its force constants by perturbation theory, at 500 eV and Γ. They were interpolated to 4×4×4 wavevectors, with the long-ranged forces of the Born charges. A mode's diffusivity sums its couplings to the others by the heat flux, and we gave that sum's delta function a Gaussian's standard deviation of 1.2 meV, which is four spacings of the lower half of the modes. The modes have Bose–Einstein statistics, and the structure is frozen at every temperature. Anharmonicity, the long free paths of sound waves, any electrons' heat and a film's interfaces are left out.", "known_error": "It usually reads low, and it failed its check on films. For about 55 bulk oxide glasses at room temperature, it gave a median 0.8 of the measured value, and 0.65 to 1.1 for eight in ten. About a quarter of those were measured as diffusivities, which we multiplied by our own heat capacities. For 19 oxide and nitride films the median was 0.8 too, but that range was 0.5 to 1.6, and it predicted the changes between one laboratory's films no better than assuming none. In–Zn and In–Ga–Zn oxides read 0.45 to 0.75, and no oxide of Hf or Zr could be checked. Other temperatures are nearly unchecked, and the cold values can be much lower still, as Si₃N₄'s was at 100 K.", "at_300_k_w_per_m_k": 0.803, "along_x_y_and_z_at_300_k_w_per_m_k": [0.777, 0.862, 0.77], "by_temperature_w_per_m_k": {"100 K": 0.395, "150 K": 0.546, "200 K": 0.659, "250 K": 0.742, "300 K": 0.803, "400 K": 0.882, "500 K": 0.928, "600 K": 0.956}}, "dielectric_response": {"method": "Perturbation theory in r²SCAN+rVV10 by our DFT code, on a shifted 2×2×2 mesh, with the ions' part from the harmonic modes at Γ. One soft mode can dominate that part in a cell.", "known_error": "These weren't themselves checked against measurements. In 356 oxide cells both constants were a median 2% above those of a method in VASP, whose static constant erred by about 25% against measured oxides. That one was 1.6 to 1.8 times too high for five of nine films with much La or Zr, and only 0.4 to 0.6 of the four highest measured constants, those of Nb₂O₅, SrTa₂O₆, LaLuO₃ and a bismuth borate.", "electronic_dielectric_constant": 4.58, "static_dielectric_constant": 20.2, "mean_born_charges_e": {"O": -2.5, "Ta": 6.03, "Zr": 5.47}}, "run_times": ["r²SCAN+rVV10 relaxation, perturbation theory with a field and Allen–Feldman sums in our DFT code (97 atoms): 594 s on 16 vCPUs (AMD EPYC)."]}